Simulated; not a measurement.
{"formula": "Hg3MnO2F6", "space_group": "P-3m1", "property": "electric field gradients and quadrupole couplings", "method": {"name": "r²SCAN+U+rVV10 (U = 1.7 eV on Mn)", "program": "dft", "known_error": "These runs use the DFT code's usual PAW data, as the ground state did."}, "notes": ["The gradients are for atoms at rest. Vzz is the tensor's principal value of largest size. A coupling is the size of eQVzz/h, for the isotope's tabulated quadrupole moment Q (Stone, IAEA, INDC(NDS)-0833, 2021).", "Spin–orbit coupling is left out, which can move the gradients at and beside Hg. In our tests it moved some heavy elements' by next to nothing, and Bi's in Bi₂Se₃ by over half.", "We haven't compared a gradient at Hg with measurement, so the known error doesn't cover it.", "The gradients are those of the magnetic state, whose order, uneven filling of the orbitals or slight distortion can give a site a gradient or an asymmetry that the structure's symmetry forbids. Where it makes a site's atoms differ, the largest is given. An NQR line leaves out the hyperfine field of that order, which would split it.", "The remaining notes are on the crystal's structure and ground state.", "In our tests on five chlorides and bromides, the gap in r²SCAN with a U was up to 1.5 eV too narrow. We have tested no fluoride, whose gap may be several eV too narrow.", "r²SCAN+U+rVV10 can choose the wrong magnetic order, or give one to a crystal that really has none."], "caution": "The crystal's structure or ground state is in some doubt; see the notes after the results.", "values": {"sites": {"Hg": {"Vzz_1e21_V_per_m2": -50.2, "asymmetry": 0.22, "Vzz_axis": "towards a neighbouring O", "isotope": "201Hg", "quadrupole_coupling_size_MHz": 470, "highest_NQR_line_MHz": 237}, "Mn": {"Vzz_1e21_V_per_m2": 0.35, "asymmetry": 0.0, "isotope": "55Mn", "quadrupole_coupling_size_MHz": 2.82, "highest_NQR_line_MHz": 0.845}, "O": {"Vzz_1e21_V_per_m2": -10.5, "asymmetry": 0.0, "isotope": "17O", "quadrupole_coupling_size_MHz": 6.5, "highest_NQR_line_MHz": 1.95}, "F": {"Vzz_1e21_V_per_m2": 14.1, "asymmetry": 0.21}}}, "structure": {"cell": {"a": 6.796, "c": 4.747}, "sites": [["Hg", "3e", 0.5, 0, 0], ["Mn", "1b", 0, 0, 0.5], ["O", "2d", "1/3", "2/3", 0.1258], ["F", "6i", 0.1272, 0.8728, 0.7157]], "relaxed_in": "r²SCAN+U+rVV10 (U = 1.7 eV on Mn)", "starting_structure": "a guess, made by putting other elements into another crystal's structure, and relaxing or resizing it with learned potentials"}, "ground_state": {"method": "r²SCAN+U+rVV10", "program": "dft", "energy_above_hull_meV_per_atom": 22, "magnetic_order": "antiferromagnetic"}, "notes_on_the_results": {"notes": ["The remaining notes are on the crystal's structure and ground state.", "The crystal lies 22 meV per atom above another structure of this formula, one from our own calculations in space group R-3m."]}, "run_times": {"this_property": ["r²SCAN+U+rVV10 single point with electric field gradients (24 atoms, 144 k-points, spin-polarised): 42 s on 4 vCPUs (Intel Xeon)."]}}